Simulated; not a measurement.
{"formula": "Sr2Cu3As4", "space_group": "P-4m2", "property": "plasma frequency and Fermi velocity", "method": {"name": "r²SCAN", "program": "The DFT code and BoltzTraP2 26.3.1", "known_error": "In our tests on 28 metals, its plasma frequencies missed the measured ones by 13% in the median and were mostly too high, most of all in the magnets Fe and FeSn, at 1.7 and 2.6 times the measured."}, "notes": ["BoltzTraP2 interpolated the bands from 288 irreducible k-points. The sums over the Fermi surface are at 300 K, without spin–orbit coupling. The plasma frequency is Drude's, unscreened. All electrons are taken to have one mean free path λ, which isn't calculated. Correlations that make electrons heavier are left out."], "structure": {"cell": {"a": 4.241, "c": 10.093}, "sites": [["Sr", "2g", 0, 0.5, 0.2646], ["Cu", "1a", 0, 0, 0], ["Cu", "1b", 0.5, 0.5, 0], ["Cu", "1c", 0.5, 0.5, 0.5], ["As", "2g", 0, 0.5, 0.6218], ["As", "2g", 0, 0.5, 0.8721]], "relaxed_in": "r²SCAN", "starting_structure": "a calculated one, made by putting other elements into a structure from the Materials Project or the Crystallography Open Database and relaxing it with the learned potential PET-OMat"}, "values": {"plasma_frequency_eV": 2.87, "rms_fermi_velocity_1e5_m_per_s": 6.01, "resistivity_times_mean_free_path_1e-16_ohm_m2": 37.0, "lowest_plasma_frequency_eV": 2.26, "highest_plasma_frequency_eV": 3.12, "resistivity_times_mean_free_path_along_best_axis_1e-16_ohm_m2": 31.5, "resistivity_times_mean_free_path_along_worst_axis_1e-16_ohm_m2": 57.1}, "ground_state": {"method": "r²SCAN", "program": "dft", "energy_above_hull_meV_per_atom": 13, "magnetic_order": "none"}, "notes_on_the_results": {"notes": ["The plasma frequency is 3.12 eV in the ab plane and 2.26 along c, with a root mean square of 2.87. On their own k-mesh, these sums have 0.18 states per eV and atom at the Fermi level.", "The resistivity times λ is 31.5 × 10⁻¹⁶ Ω m² in the ab plane and 57.1 along c, with a harmonic mean of 37.0."]}, "run_times": {"this_property": ["r²SCAN single point with band energies (9 atoms, 256 k-points, bands at 50 k-points): 27 s on 4 vCPUs (AMD EPYC).", "r²SCAN single point with band energies, 4 runs (9 atoms, 256 k-points): from 13 s (bands at 126 k-points) to 35 s (bands at 320 k-points) on 16 vCPUs, summing to 95 s.", "BoltzTraP2, band interpolation and Boltzmann transport, 3 runs (9 atoms, 6 bands): from 4 s (50 irreducible k-points) to 6 s (288 irreducible k-points) on 4 vCPUs (AMD EPYC), summing to 14 s.", "Together these used 28 vCPU-minutes."]}}